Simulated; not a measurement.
{"formula": "CaAg2Ge", "space_group": "Cmc2_1", "property": "optical response and colour of a metal", "method": {"name": "r²SCAN", "program": "dft", "known_error": "In our tests on 21 metals, its reflectance near 633 nm missed the measured one by 4 percentage points in the median, but by 19 to 28 in copper, TiN and AuAl₂, and in an earlier test by 38 in VN."}, "notes": ["The spectrum is that of independent particles, without local fields or spin–orbit coupling. The free electrons' damping isn't calculated, but taken as 0.1 eV. The transitions between bands are smeared by 0.1 eV, and their lifetimes, which would smooth peaks and dips, are left out.", "A reflectance is a flat surface's at normal incidence, and the colour is that of its mirror reflection in daylight. They and ε are means over polarisations. The film is free-standing and has that mean ε, and the sunlight is AM1.5G. The sphere is far smaller than the wavelength, and a value for a range is a mean over photon energy.", "r²SCAN puts the filled d bands of Ag too high, so any transitions from them begin too low, in a true metal by some tenths of an eV.", "The lowest plasmon is taken as the first energy at which ε₁ rises through zero with an ε₂ under 2, or under 5 if that zero is sharp. The strongest peak of energy loss can lie far higher. Over 8 eV ε₁ often grazes zero, so the plasmon can be many eV wide, and another zero could have counted. Its energy hasn't been tested against measurement."], "values": {"unscreened_plasma_energy_of_free_electrons_eV": 3.22, "least_unscreened_plasma_energy_over_polarisations_eV": 3.06, "polarisation_of_plasmon_and_onset": "none, as they are those of the mean ε", "lowest_plasmon_eV": 11.8, "interband_onset_eV": null, "reflectance_percent": {"450 nm": 58, "550 nm": 55, "633 nm": 57, "650 nm": 56}, "permittivity_at_633_nm": {"ε1": -0.9, "ε2": 23}, "interband_ε2": {"0.5 eV": 15, "0.75 eV": 12, "1 eV": 13, "1.25 eV": 24, "1.5 eV": 35, "2 eV": 22, "3 eV": 12, "5 eV": 4.4}, "plasmonic_quality_−ε1/ε2_at_633_nm": 0.04, "colour_CIELAB": {"L*": 79, "a*": 1, "b*": -2, "C*": 2}, "sunlight_absorbed_by_an_opaque_piece_percent": 46, "daylight_through_a_10_nm_film_percent": 22, "width_of_hyperbolic_range_eV": 0.0, "absorption_of_a_small_sphere_in_water_um2_per_um3": {"400 to 700 nm": 15, "700 to 1350 nm": 3.9}, "mean_interband_ε2_from_800_to_2500_nm": 19}, "structure": {"cell": {"a": 4.539, "b": 10.232, "c": 7.103}, "sites": [["Ca", "4a", 0, 0.0864, 0], ["Ag", "4a", 0, 0.2101, 0.4745], ["Ag", "4a", 0, 0.3916, 0.1687], ["Ge", "4a", 0, 0.3626, 0.7912]], "relaxed_in": "r²SCAN", "starting_structure": "a calculated one from the Alexandria database"}, "ground_state": {"method": "r²SCAN", "program": "dft", "energy_above_hull_meV_per_atom": 86, "magnetic_order": "none"}, "notes_on_the_results": {"notes": ["The free electrons' plasma energy is 3.22 eV (3.3 along a, 3.1 along b and 3.2 along c). The mean ε₁ first rises through zero at 0.67 eV, but with an ε₂ of 15 that is too damped to count as a plasmon. The lowest zero that is sharp, or has little loss, is the plasmon at 11.80 eV.", "Up to 8 eV, the mean ε₂ of the transitions between bands has a local peak of 35 at 1.5 eV. It is already over 1 at 0.3 eV, the lowest energy that is looked at, so no onset is given. A clear window, in which it stays under 1 just above the plasmon, is looked for only where the plasmon lies under 5 eV.", "At 633 nm, by axis, ε is 7.9 + 17i along a, −7.1 + 28i along b and −3.6 + 25i along c. Depending on the polarisation, it reflects 46% along a, 64% along b and 60% along c, a contrast of 18 points.", "The absorption of a small sphere of it in water has no strong, clear peak between 0.5 and 5 eV, but rises to 105 μm² per μm³ by 5 eV. The sphere's plasmon needs ε₁ near −3.5 and a small ε₂.", "From 1.60 eV to 2.58 eV, ε₁ is negative for one polarisation and positive for another, and that is the widest of several such stretches. But to count as hyperbolic it has to be larger in size than ε₂ in both, and no such range is 0.05 eV wide. Within that stretch it comes nearest at 2.08 eV, where ε is 7.9 + 16i along a, −7.4 + 22i along b and −4.8 + 22i along c."]}, "run_times": {"this_property": ["r²SCAN single point with independent-particle optics (8 atoms, 400 k-points, 200-point k-mesh for the optics, 121 bands, k·p interpolation between the k-points): 56 s on 4 vCPUs (AMD EPYC)."]}}